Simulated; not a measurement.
{"material": "amorphous SiO₂/largely crystalline HfO₂ with an oxide layer of 50% In and 50% Sr", "family": "dipole layers between amorphous silica and largely crystalline hafnia", "design": {"dopant": "Sr", "codopant": "In", "share": 50}, "added_cations_1e14_per_cm2": {"In": 3.63, "Sr": 3.63}, "method": "Learned potentials made this structure. NEP89 quenched the two films, and PET-MAD relaxed them, and then, with every mass set to 25 u, melted the middle of the stack at 5000 K, held it at 3200 K for 4.5 ps, cooled it to 1400 K in 9 ps and then to 100 K, and relaxed it. r²SCAN at 500 eV (PAW, Γ point, dipole correction) then relaxed it for up to 12 steps, towards 0.12 eV/Å. Atoms tagged 0 stayed where the potentials put them, and those tagged 2 moved as one body. The undoped stacks' and crystalline oxides' values were calculated beforehand in the DFT code, with the same PAW files. A threshold shift is the vacuum step of a blank, which is the same stack with a layer of HfO₂, less this stack's.", "check_against_measurements": "This method missed its check: for six elements, differences between mean shifts were 0.32 V off, where 0.25 was allowed and predicting no change gives 0.44. That supports a large change's direction, and not its size. The other quantities are unchecked. No measured shift was compared for In. Measured with Sr alone, in other stacks: the most negative of five caps of unknown dose (Kirsch et al., Applied Physics Letters, 2008), whose shifts were 0.25 to 0.6 V in size (Sivasubramani et al., VLSI Symposium 2007).", "limits": "There is no silicon channel, gate metal or fixed charge, and the layer was put at the interface by hand. The potentials have no explicit long-range electrostatics. PET-MAD's energies favour large dipoles more than r²SCAN's do, so it probably exaggerates differences between layers. The slab's free faces can set its gap. The melt's height is fixed by an assumed volume for each oxide, which the added thickness mostly repeats.", "note": "This is one small glass. Its step scatters from glass to glass by 0.6 to 1.2 V, depending on the layer, so only the mean of many is a prediction. A state's shares are as the DFT code divides it among the atoms, and another division would give other shares.", "zero_of_the_shifts": "The blank only adds HfO₂ to HfO₂, which should shift nothing, yet its vacuum step lies 0.26 ± 0.05 V from that of the stack with no layer, for an unknown cause. So the zero of these shifts is unsure by about that much, and those from the blank were mostly more negative than the measured ones.", "threshold_shift_of_all_cells_V": {"mean": -0.814, "standard_error": 0.07, "cells": 127, "mean_from_the_stack_with_no_layer": -0.549}, "r2SCAN": {"vacuum_step_hafnia_less_silica_eV": -0.282, "slab_gap_eV": 3.446, "highest_filled_state_shares": {"O": 0.95, "Si": 0.0, "Hf": 0.04, "In": 0.0, "Sr": 0.0}, "lowest_empty_state_shares": {"O": 0.59, "Si": 0.04, "Hf": 0.05, "In": 0.29, "Sr": 0.04}, "threshold_shift_V": -0.634, "largest_force_left_eV_per_angstrom": 0.567, "dopants": {"In": {"effective_coordination_number": 4.97, "oxygen_bond_angstrom": 2.147, "share_of_its_oxygens_on_Si": 0.42, "share_of_its_oxygens_on_Hf": 0.53}, "Sr": {"effective_coordination_number": 5.56, "oxygen_bond_angstrom": 2.591, "share_of_its_oxygens_on_Si": 0.5, "share_of_its_oxygens_on_Hf": 0.55}}, "Si_O_Si_bridges": 42, "oxygens_on_one_Si": 12, "O_O_bonds": 0}, "structure_from_the_learned_potentials": {"cell_angstrom": [10.5, 10.5, 30.0], "elements": "O O O O O O O O O O Si O O Si O Si O Si Si Si O O Si O Si Si O O O O O O O O O Si Si Si Si O O O O Si Si Si Si O O O O O O Si O Si Si Si O Si Si O O O Si O O O O O O O O O Hf O O Hf O O O O Hf Hf O Hf Hf O O O O O O O Hf Hf Hf O O O Hf O O O O Hf O O O O O Hf Hf O O O O Hf O O O Hf Hf O O Hf Hf O O O Hf O Hf O O Hf Hf O Hf O Hf O O O In In O O O Sr O O Sr In O Sr O O Sr In O O", "tags": "111111010110011001101100110001111110100000001100101011010100010101000000212212122222111121121111122112211112221212222211212122112222211111212211111111111111111111", "positions_angstrom": [[0.741, 6.271, 13.979], [2.372, 4.903, 12.407], [10.286, 10.134, 11.456], [0.682, 2.077, 11.891], [9.728, 5.539, 11.799], [9.903, 4.112, 14.094], [4.453, 9.65, 7.235], [0.217, 0.583, 14.013], [8.537, 1.467, 6.787], [7.938, 7.09, 10.881], [3.654, 4.304, 11.673], [7.376, 3.233, 5.474], [0.946, 4.693, 7.475], [4.948, 4.155, 14.362], [6.091, 0.298, 11.166], [6.876, 3.673, 9.397], [5.668, 2.308, 6.999], [7.183, 0.22, 12.416], [1.814, 2.059, 10.677], [7.638, 4.477, 6.515], [7.614, 4.59, 10.483], [6.986, 2.119, 9.778], [7.037, 1.801, 6.259], [3.736, 7.984, 9.294], [9.838, 5.622, 13.456], [0.191, 10.344, 9.912], [4.227, 7.091, 6.888], [0.634, 2.072, 7.067], [2.06, 8.692, 7.369], [7.551, 9.126, 12.379], [4.886, 4.045, 12.729], [4.076, 5.564, 10.68], [8.556, 1.141, 12.38], [3.211, 2.77, 11.191], [2.449, 7.42, 16.719], [10.15, 5.696, 7.499], [6.863, 7.75, 11.906], [1.544, 3.213, 7.805], [5.978, 0.838, 9.646], [6.539, 0.26, 5.882], [0.088, 8.867, 9.201], [5.784, 6.479, 8.864], [7.687, 3.846, 8.013], [4.573, 2.698, 8.124], [6.993, 6.416, 14.615], [4.724, 6.905, 10.015], [0.469, 8.68, 7.619], [9.09, 5.178, 6.374], [5.45, 7.847, 11.109], [5.279, 3.87, 9.039], [4.04, 9.482, 15.152], [10.352, 9.984, 6.843], [1.701, 0.53, 10.056], [10.169, 0.882, 12.519], [9.738, 0.863, 8.974], [0.888, 7.822, 17.052], [5.798, 6.813, 7.257], [8.773, 5.75, 10.492], [4.536, 1.378, 9.08], [9.944, 0.983, 7.373], [3.575, 8.362, 7.705], [6.3, 6.966, 13.232], [6.461, 5.6, 6.428], [3.627, 4.983, 14.905], [6.073, 9.755, 7.098], [6.343, 4.899, 14.813], [9.519, 5.755, 8.992], [6.605, 8.215, 6.946], [3.15, 3.108, 7.464], [6.627, 10.364, 8.514], [1.504, 2.949, 9.392], [10.481, 7.232, 7.102], [4.591, 1.392, 22.709], [2.705, 0.731, 17.027], [1.089, 8.113, 24.099], [1.086, 9.367, 22.516], [2.85, 2.745, 20.616], [6.337, 5.528, 22.998], [4.548, 2.37, 18.741], [1.091, 6.641, 22.711], [6.337, 4.154, 24.469], [8.085, 9.369, 22.516], [9.838, 5.53, 22.999], [4.59, 2.861, 24.1], [6.215, 0.395, 17.035], [1.096, 3.868, 20.369], [9.822, 1.262, 19.097], [9.853, 5.253, 20.803], [8.088, 6.644, 22.708], [9.828, 7.961, 20.585], [2.799, 0.003, 20.887], [1.091, 4.115, 22.519], [8.08, 7.724, 18.751], [6.309, 0.003, 20.731], [2.855, 6.49, 19.202], [1.031, 9.158, 20.453], [2.767, 1.204, 19.194], [2.84, 1.714, 24.526], [2.838, 4.154, 24.477], [1.157, 2.537, 18.749], [8.046, 3.826, 20.323], [9.834, 1.715, 24.526], [2.84, 6.965, 24.526], [6.338, 5.191, 20.776], [9.831, 2.741, 20.524], [9.756, 6.5, 19.123], [1.178, 5.266, 18.853], [6.338, 9.405, 24.474], [8.089, 1.397, 22.7], [4.588, 6.643, 22.707], [2.822, 7.965, 20.583], [9.836, 0.279, 22.999], [4.634, 3.804, 20.369], [6.337, 6.962, 24.526], [9.838, 6.965, 24.525], [4.594, 9.368, 22.514], [4.585, 4.116, 22.518], [2.838, 0.279, 22.999], [8.045, 2.436, 18.697], [1.073, 7.863, 18.741], [1.087, 1.392, 22.716], [4.613, 9.051, 20.453], [4.59, 8.113, 24.098], [9.819, 0.004, 20.872], [2.839, 9.406, 24.468], [8.088, 2.863, 24.095], [6.357, 1.175, 18.946], [8.564, 6.338, 14.168], [8.088, 4.121, 22.513], [6.343, 1.712, 24.523], [8.087, 8.113, 24.1], [9.837, 4.156, 24.47], [6.341, 0.276, 22.998], [2.86, 5.286, 20.847], [4.401, 10.317, 18.9], [0.929, 0.791, 15.927], [8.057, 9.077, 20.398], [6.303, 7.972, 20.606], [1.088, 2.864, 24.103], [4.446, 5.151, 18.766], [2.839, 5.526, 23.003], [9.833, 9.406, 24.471], [1.027, 0.007, 18.993], [4.535, 7.745, 18.62], [6.334, 6.48, 19.029], [3.868, 9.211, 17.146], [0.479, 9.216, 16.351], [6.796, 7.318, 15.902], [8.209, 5.129, 18.723], [3.298, 3.547, 16.956], [4.806, 2.744, 15.157], [6.331, 2.684, 20.515], [9.504, 3.816, 16.536], [1.537, 4.127, 14.058], [10.189, 6.72, 17.032], [2.98, 7.28, 14.204], [8.182, 10.397, 18.875], [1.384, 2.812, 15.622], [8.17, 9.168, 16.637], [5.199, 0.723, 15.257], [9.882, 1.308, 16.979], [6.529, 0.575, 13.803]]}, "structure_after_r2SCAN": {"cell_angstrom": [10.5, 10.5, 30.0], "elements": "O O O O O O O O O O Si O O Si O Si O Si Si Si O O Si O Si Si O O O O O O O O O Si Si Si Si O O O O Si Si Si Si O O O O O O Si O Si Si Si O Si Si O O O Si O O O O O O O O O Hf O O Hf O O O O Hf Hf O Hf Hf O O O O O O O Hf Hf Hf O O O Hf O O O O Hf O O O O O Hf Hf O O O O Hf O O O Hf Hf O O Hf Hf O O O Hf O Hf O O Hf Hf O Hf O Hf O O O In In O O O Sr O O Sr In O Sr O O Sr In O O", "tags": "111111010110011001101100110001111110100000001100101011010100010101000000212212122222111121121111122112211112221212222211212122112222211111212211111111111111111111", "positions_angstrom": [[0.647, 5.9, 13.911], [2.379, 4.76, 12.384], [10.258, 10.101, 11.4], [0.638, 2.077, 11.836], [9.673, 5.546, 11.749], [9.464, 3.946, 13.843], [4.453, 9.65, 7.235], [-0.071, 0.542, 13.875], [8.537, 1.467, 6.787], [7.92, 7.162, 10.875], [3.668, 4.247, 11.609], [7.376, 3.233, 5.474], [0.946, 4.693, 7.475], [5.06, 4.155, 14.183], [5.994, 0.265, 11.141], [6.876, 3.673, 9.397], [5.668, 2.308, 6.999], [7.093, 0.273, 12.368], [1.83, 2.021, 10.636], [7.638, 4.477, 6.515], [7.559, 4.645, 10.461], [6.984, 2.119, 9.787], [7.037, 1.801, 6.259], [3.736, 7.984, 9.294], [9.66, 5.535, 13.432], [0.183, 10.334, 9.879], [4.227, 7.091, 6.888], [0.634, 2.072, 7.067], [2.06, 8.692, 7.369], [7.42, 9.164, 12.475], [4.975, 4.006, 12.541], [4.001, 5.57, 10.642], [8.46, 1.166, 12.123], [3.222, 2.683, 11.163], [2.384, 7.269, 16.164], [10.15, 5.696, 7.499], [6.821, 7.757, 11.931], [1.544, 3.213, 7.805], [5.978, 0.838, 9.646], [6.539, 0.26, 5.882], [0.088, 8.867, 9.201], [5.784, 6.479, 8.864], [7.687, 3.846, 8.013], [4.573, 2.698, 8.124], [6.964, 6.304, 14.56], [4.714, 6.895, 10.008], [0.469, 8.68, 7.619], [9.09, 5.178, 6.374], [5.418, 7.833, 11.114], [5.279, 3.87, 9.039], [4.155, 9.339, 14.665], [10.352, 9.984, 6.843], [1.698, 0.5, 10.041], [10.028, 0.863, 12.391], [9.738, 0.863, 8.974], [0.852, 7.734, 16.516], [5.798, 6.813, 7.257], [8.724, 5.798, 10.467], [4.536, 1.378, 9.08], [9.944, 0.983, 7.373], [3.575, 8.362, 7.705], [6.267, 6.903, 13.204], [6.461, 5.6, 6.428], [4.009, 5.196, 14.765], [6.073, 9.755, 7.098], [6.6, 4.683, 14.557], [9.519, 5.755, 8.992], [6.605, 8.215, 6.946], [3.15, 3.108, 7.464], [6.627, 10.364, 8.514], [1.504, 2.949, 9.392], [10.481, 7.232, 7.102], [4.499, 1.283, 22.14], [2.801, 0.535, 16.507], [0.997, 8.004, 23.53], [0.994, 9.258, 21.947], [2.762, 2.667, 20.058], [6.246, 5.419, 22.43], [4.455, 2.334, 18.194], [0.999, 6.532, 22.142], [6.245, 4.044, 23.9], [7.993, 9.26, 21.947], [9.746, 5.421, 22.43], [4.498, 2.752, 23.532], [6.404, 0.644, 16.518], [1.01, 3.78, 19.785], [9.731, 1.187, 18.613], [9.743, 5.156, 20.204], [7.996, 6.535, 22.14], [9.784, 7.856, 19.981], [2.707, -0.08, 20.295], [1.0, 4.006, 21.95], [8.055, 7.697, 18.178], [6.219, -0.124, 20.25], [2.763, 6.421, 18.702], [0.962, 9.081, 19.871], [2.748, 1.133, 18.658], [2.748, 1.604, 23.958], [2.746, 4.045, 23.908], [1.12, 2.418, 18.152], [7.935, 3.796, 19.773], [9.742, 1.606, 23.957], [2.748, 6.856, 23.958], [6.245, 5.107, 20.215], [9.76, 2.67, 19.976], [9.639, 6.391, 18.494], [1.131, 5.191, 18.289], [6.246, 9.296, 23.905], [7.997, 1.288, 22.131], [4.497, 6.534, 22.138], [2.755, 7.887, 20.077], [9.744, 0.17, 22.431], [4.557, 3.76, 19.817], [6.245, 6.853, 23.957], [9.746, 6.856, 23.956], [4.503, 9.259, 21.945], [4.494, 4.007, 21.949], [2.746, 0.17, 22.43], [7.93, 2.38, 18.203], [1.077, 7.801, 18.183], [0.996, 1.282, 22.147], [4.572, 8.937, 19.898], [4.498, 8.004, 23.53], [9.783, -0.096, 20.309], [2.747, 9.297, 23.899], [7.996, 2.754, 23.526], [6.234, 1.103, 18.51], [8.528, 6.47, 14.11], [7.997, 4.012, 21.944], [6.251, 1.603, 23.954], [7.996, 8.004, 23.531], [9.745, 4.047, 23.901], [6.249, 0.167, 22.429], [2.771, 5.188, 20.303], [4.458, 10.245, 18.343], [0.883, 0.689, 15.684], [7.992, 8.94, 19.853], [6.231, 7.842, 19.938], [0.996, 2.755, 23.534], [4.347, 5.106, 18.22], [2.747, 5.417, 22.434], [9.742, 9.297, 23.902], [0.945, -0.067, 18.344], [4.402, 7.671, 18.075], [6.262, 6.433, 18.207], [3.722, 9.01, 16.618], [0.532, 9.134, 15.784], [6.586, 7.014, 15.923], [8.032, 5.071, 18.133], [3.037, 3.71, 16.506], [4.84, 2.774, 14.993], [6.232, 2.6, 20.01], [7.886, 2.772, 15.699], [1.038, 3.701, 13.516], [10.072, 6.771, 16.506], [2.892, 7.011, 13.757], [8.082, 10.339, 18.418], [1.612, 2.452, 14.971], [8.183, 9.24, 16.192], [4.969, 0.718, 15.004], [9.659, 1.117, 16.512], [6.541, 0.858, 13.726]]}, "run_times": ["melt and quench of 2 cells with the learned potential PET-MAD, 64 runs (162 atoms): 3,182 to 5,678 s each on 4 vCPUs (AMD EPYC, Intel Xeon).", "r²SCAN relaxation, 128 runs (162 atoms): 132 to 921 s each on 16 vCPUs (AMD EPYC, Intel Xeon).", "HSE06 single point, 4 runs (162 atoms): 503 to 770 s each on 16 vCPUs (AMD EPYC)."]}